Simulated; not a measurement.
{"material": "amorphous Ga₂O₃ on Si", "family": "amorphous insulators on silicon, germanium and other cubic channels", "design": {"channel": "Si", "host": "Ga", "guest": null, "share": 0.4, "nitrogen": 0}, "what": "one periodic stack of amorphous Ga₂O₃ and Si(001), with two interfaces", "formula": "Ga54O97Si88", "method": "A stack is periodic, with two abrupt interfaces on Si(001), and has no native oxide, interlayer, hydrogen or fixed charge. The insulator has just enough extra anions to take the electrons of the faces' cut bonds. The insulator was melted and quenched between the faces by the learned potential PET-MAD, with every mass set to 25 u, under restraints that keep the channel whole, its back bonds free of anions, the anions apart and the film unpolarised. Then r²SCAN relaxed it for up to about eight steps at one k-point, with the channel's inner planes held, and lined up the two sides by the potentials at their atoms. The insulator's edges are medians over 6 cells of the glass alone, which PET-MAD quenched and r²SCAN relaxed. They are from PBE0 with 1/ε∞ of exact exchange, in one snapshot of PET-MAD's zero-point and 300 K vibrations. The channel's edges are HSE06's at r²SCAN's lattice, with the valence edge raised as spin–orbit coupling raises r²SCAN's. The code is our DFT code, but for the channel's lattice and spin–orbit shift and the glass's ε∞, which are VASP's.", "check_against_measurements": {"summary": "This method failed its check, against internal photoemission from one group on 12 channels and photoemission from seven groups on silicon. Between channels, a change in the insulator's conduction edge over the channel's valence edge was 0.68 eV off (root mean square), where 0.5 was allowed and predicting no change gives 0.70. A change of insulator was 0.69 eV off for electrons, against 0.64, and 0.87 for holes, against 0.92. Without silica, both were about twice as far off as predicting no change. Against internal photoemission, the conduction edges of insulators other than silica lay 0.5 eV too low on silicon, on average, and 0.5 eV too high on germanium. Barriers for holes were 0.7 eV too high on average, and Al₂O₃'s and HfO₂'s on silicon 0.9 to 2.3 eV too high. Nine of the alloy channels weren't compared, SiGe among them. The channel's gap, which the barrier for electrons subtracts, is unchecked, as are the density, the permittivity and the bonds.", "properties": {}}, "caveats": ["The potential feels no long-range field, and it sets where the ions near the interface end up, and so the interface's dipole. Melting eight pairs again in r²SCAN moved their mean barriers by up to 0.7 eV, and the standard errors leave that out.", "A stack has a gap if r²SCAN gives it over 0.3 eV at its one k-point. The others are averaged in, and the mean is unsound if they are the majority.", "By our own rule, a cell is partly crystallised if its cations' strongest Bragg peak is over half a perfect crystal's. Glassy ones have 0.15 to 0.4 of it, and some lie between.", "The hybrid's gaps of these glasses can miss those of real films by about 2 eV either way. Silica's is 9.9 eV against a measured 8.9 (Afanas'ev and Stesmans, 2000)."], "this_stack": {"electron_barrier_ev": null, "hole_barrier_ev": null, "r2scan_gap_at_one_k_point_ev": 0.018}, "mean_of_all_stacks": {"electron_barrier_ev": null, "hole_barrier_ev": null, "percent_with_a_gap": 0.0}, "partly_crystallised": false, "strongest_bragg_peak_of_the_cations": 0.24, "mean_atom_of_the_channel_faces": {"bonds_to_insulator_anions": 2.0, "bonds_to_insulator_cations": 0.0, "bonds_along_the_face": 0.0, "share_with_under_four_bonds": 0.0}, "largest_force_left_ev_angstrom": 0.092, "quench_ps": 14.7, "structure_from_learned_potential": {"lattice_angstrom": [[10.88, 0.0, 0.0], [0.0, 10.88, 0.0], [0.0, 0.0, 31.925]], "sites_fractional": [["Si", 0.9834, 0.9749, 0.4236], ["Si", 0.2704, 0.2728, 0.4263], ["Si", 0.9811, 0.4858, 0.4286], ["Si", 0.2787, 0.7754, 0.43], ["Si", 0.4959, 0.9771, 0.4242], ["Si", 0.7766, 0.2755, 0.4264], ["Si", 0.4801, 0.4789, 0.4318], ["Si", 0.7676, 0.7746, 0.4215], ["Si", 0.1267, 0.3807, 0.385], ["Si", 0.3815, 0.1278, 0.3858], ["Si", 0.1332, 0.8725, 0.3842], ["Si", 0.3776, 0.6246, 0.3875], ["Si", 0.6267, 0.3796, 0.3862], ["Si", 0.8802, 0.1287, 0.3842], ["Si", 0.6298, 0.8778, 0.3782], ["Si", 0.8755, 0.6237, 0.3839], ["Si", 0.0048, 0.2529, 0.3415], ["Si", 0.2535, 0.0035, 0.342], ["Si", 0.003, 0.7493, 0.3417], ["Si", 0.2518, 0.5046, 0.3422], ["Si", 0.5043, 0.2523, 0.3422], ["Si", 0.755, 0.0075, 0.3397], ["Si", 0.4991, 0.7467, 0.3411], ["Si", 0.7487, 0.5015, 0.3414], ["Si", 0.125, 0.125, 0.2982], ["Si", 0.375, 0.375, 0.2982], ["Si", 0.125, 0.625, 0.2982], ["Si", 0.375, 0.875, 0.2982], ["Si", 0.625, 0.125, 0.2982], ["Si", 0.875, 0.375, 0.2982], ["Si", 0.625, 0.625, 0.2982], ["Si", 0.875, 0.875, 0.2982], ["Si", 0.0, 0.0, 0.2556], ["Si", 0.25, 0.25, 0.2556], ["Si", 0.0, 0.5, 0.2556], ["Si", 0.25, 0.75, 0.2556], ["Si", 0.5, 0.0, 0.2556], ["Si", 0.75, 0.25, 0.2556], ["Si", 0.5, 0.5, 0.2556], ["Si", 0.75, 0.75, 0.2556], ["Si", 0.125, 0.375, 0.213], ["Si", 0.375, 0.125, 0.213], ["Si", 0.125, 0.875, 0.213], ["Si", 0.375, 0.625, 0.213], ["Si", 0.625, 0.375, 0.213], ["Si", 0.875, 0.125, 0.213], ["Si", 0.625, 0.875, 0.213], ["Si", 0.875, 0.625, 0.213], ["Si", 0.0, 0.25, 0.1704], ["Si", 0.25, 0.0, 0.1704], ["Si", 0.0, 0.75, 0.1704], ["Si", 0.25, 0.5, 0.1704], ["Si", 0.5, 0.25, 0.1704], ["Si", 0.75, 0.0, 0.1704], ["Si", 0.5, 0.75, 0.1704], ["Si", 0.75, 0.5, 0.1704], ["Si", 0.125, 0.125, 0.1278], ["Si", 0.375, 0.375, 0.1278], ["Si", 0.125, 0.625, 0.1278], ["Si", 0.375, 0.875, 0.1278], ["Si", 0.625, 0.125, 0.1278], ["Si", 0.875, 0.375, 0.1278], ["Si", 0.625, 0.625, 0.1278], ["Si", 0.875, 0.875, 0.1278], ["Si", 0.9993, 0.0034, 0.0822], ["Si", 0.2491, 0.246, 0.0852], ["Si", 0.9992, 0.5013, 0.0841], ["Si", 0.2489, 0.7505, 0.0842], ["Si", 0.5038, 0.9991, 0.0847], ["Si", 0.754, 0.2445, 0.0837], ["Si", 0.5011, 0.5038, 0.0852], ["Si", 0.7509, 0.7473, 0.0828], ["Si", 0.1213, 0.369, 0.0432], ["Si", 0.3782, 0.1235, 0.0428], ["Si", 0.1286, 0.8773, 0.0401], ["Si", 0.3769, 0.6285, 0.0414], ["Si", 0.6314, 0.3786, 0.0447], ["Si", 0.8733, 0.1236, 0.0351], ["Si", 0.6253, 0.875, 0.04], ["Si", 0.8762, 0.6215, 0.038], ["Si", 0.9838, 0.2743, 0.9938], ["Si", 0.2797, 0.9795, 0.998], ["Si", 0.9842, 0.7711, 0.9973], ["Si", 0.2679, 0.476, 0.0043], ["Si", 0.4851, 0.2761, 0.0049], ["Si", 0.7637, 0.9712, 0.9916], ["Si", 0.4839, 0.7699, 0.9965], ["Si", 0.7668, 0.4729, 0.9958], ["Ga", 0.9251, 0.7867, 0.8144], ["O", 0.0978, 0.1439, 0.7525], ["O", 0.5892, 0.6458, 0.6194], ["Ga", 0.9845, 0.2731, 0.7588], ["Ga", 0.4195, 0.8107, 0.8046], ["O", 0.3743, 0.3741, 0.4387], ["Ga", 0.4942, 0.4891, 0.6314], ["Ga", 0.9285, 0.1341, 0.6664], ["O", 0.5542, 0.9507, 0.5517], ["Ga", 0.629, 0.2118, 0.6585], ["O", 0.8999, 0.6445, 0.5586], ["Ga", 0.9564, 0.7929, 0.5874], ["O", 0.5305, 0.172, 0.7982], ["O", 0.5548, 0.7416, 0.77], ["Ga", 0.6468, 0.4219, 0.7247], ["Ga", 0.5229, 0.7999, 0.5859], ["O", 0.88, 0.87, 0.4316], ["O", 0.0387, 0.4028, 0.7873], ["Ga", 0.0335, 0.2752, 0.5689], ["O", 0.7164, 0.9898, 0.9439], ["O", 0.209, 0.2219, 0.4689], ["O", 0.4234, 0.5255, 0.9077], ["O", 0.9617, 0.9886, 0.6983], ["Ga", 0.0073, 0.8402, 0.9065], ["O", 0.0789, 0.682, 0.8036], ["Ga", 0.6619, 0.884, 0.7741], ["O", 0.7132, 0.7094, 0.704], ["O", 0.9602, 0.2635, 0.8608], ["Ga", 0.7395, 0.6642, 0.6474], ["Ga", 0.5642, 0.3345, 0.8164], ["Ga", 0.7263, 0.0162, 0.5965], ["O", 0.9579, 0.0077, 0.9099], ["O", 0.8808, 0.3778, 0.4387], ["O", 0.6997, 0.5086, 0.9526], ["Ga", 0.505, 0.1423, 0.7406], ["Ga", 0.8152, 0.2178, 0.832], ["O", 0.3593, 0.0404, 0.7327], ["O", 0.5828, 0.7228, 0.5376], ["Ga", 0.5495, 0.5572, 0.5314], ["O", 0.1765, 0.3697, 0.5847], ["O", 0.2814, 0.9872, 0.5163], ["O", 0.1472, 0.8188, 0.8729], ["Ga", 0.1748, 0.9588, 0.8372], ["Ga", 0.1739, 0.3171, 0.6405], ["Ga", 0.547, 0.6768, 0.7171], ["Ga", 0.3446, 0.0911, 0.6395], ["O", 0.8119, 0.6523, 0.7975], ["O", 0.0133, 0.2303, 0.6254], ["O", 0.0376, 0.1348, 0.5375], ["O", 0.5045, 0.0952, 0.6634], ["O", 0.696, 0.7427, 0.4642], ["O", 0.6291, 0.8944, 0.6257], ["O", 0.2287, 0.1818, 0.6697], ["Ga", 0.2636, 0.5233, 0.584], ["O", 0.5165, 0.1974, 0.5247], ["O", 0.3427, 0.8071, 0.5762], ["O", 0.9078, 0.5276, 0.866], ["O", 0.3902, 0.4166, 0.8215], ["Ga", 0.5812, 0.5856, 0.9244], ["Ga", 0.0209, 0.4263, 0.8442], ["O", 0.3804, 0.3795, 0.9927], ["Ga", 0.0266, 0.5631, 0.5273], ["Ga", 0.0051, 0.8197, 0.6785], ["Ga", 0.4982, 0.2584, 0.9099], ["O", 0.6225, 0.2577, 0.7137], ["O", 0.0911, 0.4489, 0.6704], ["O", 0.5493, 0.4528, 0.7697], ["Ga", 0.0262, 0.1593, 0.9009], ["O", 0.0285, 0.5473, 0.4715], ["Ga", 0.1601, 0.0927, 0.4985], ["O", 0.9247, 0.2735, 0.7018], ["O", 0.8086, 0.4813, 0.7208], ["O", 0.3653, 0.2799, 0.7404], ["O", 0.5816, 0.3333, 0.6214], ["Ga", 0.6646, 0.1115, 0.505], ["Ga", 0.1543, 0.6999, 0.7511], ["Ga", 0.2459, 0.8021, 0.6256], ["O", 0.0496, 0.2382, 0.9499], ["O", 0.8313, 0.8847, 0.7737], ["O", 0.166, 0.0996, 0.8712], ["O", 0.8753, 0.3747, 0.9837], ["O", 0.1744, 0.7855, 0.6989], ["O", 0.7199, 0.16, 0.5632], ["Ga", 0.9205, 0.4302, 0.6775], ["O", 0.8739, 0.8698, 0.9887], ["Ga", 0.456, 0.5464, 0.8514], ["Ga", 0.8337, 0.6432, 0.7411], ["O", 0.5619, 0.9946, 0.4705], ["O", 0.7739, 0.9738, 0.5061], ["Ga", 0.2209, 0.8115, 0.5292], ["O", 0.2679, 0.5522, 0.7362], ["Ga", 0.641, 0.8555, 0.5026], ["O", 0.238, 0.7444, 0.477], ["O", 0.4324, 0.5047, 0.573], ["O", 0.3396, 0.9594, 0.8256], ["Ga", 0.7932, 0.9813, 0.893], ["Ga", 0.4188, 0.0603, 0.5439], ["Ga", 0.2445, 0.1666, 0.728], ["O", 0.9492, 0.4119, 0.5498], ["O", 0.4655, 0.8026, 0.6903], ["O", 0.2672, 0.6339, 0.6331], ["O", 0.1709, 0.6228, 0.5495], ["O", 0.0441, 0.9288, 0.8015], ["O", 0.3225, 0.2877, 0.911], ["O", 0.8699, 0.8278, 0.8693], ["O", 0.3107, 0.9338, 0.6545], ["O", 0.1692, 0.5034, 0.8682], ["O", 0.8764, 0.7574, 0.6404], ["Ga", 0.3182, 0.8798, 0.7126], ["Ga", 0.605, 0.2892, 0.5647], ["O", 0.5833, 0.3419, 0.8728], ["O", 0.8718, 0.9454, 0.5809], ["Ga", 0.7651, 0.5294, 0.8386], ["O", 0.5483, 0.2283, 0.9622], ["O", 0.8182, 0.4995, 0.6351], ["O", 0.3334, 0.4185, 0.6493], ["O", 0.2978, 0.7976, 0.7637], ["O", 0.6739, 0.4469, 0.5511], ["O", 0.0293, 0.0103, 0.4714], ["Ga", 0.2911, 0.1189, 0.9098], ["O", 0.7647, 0.1147, 0.6464], ["O", 0.3885, 0.8769, 0.4332], ["O", 0.6195, 0.5925, 0.8642], ["O", 0.2322, 0.039, 0.9545], ["O", 0.5444, 0.7226, 0.9535], ["Ga", 0.1867, 0.6653, 0.8491], ["O", 0.3469, 0.1396, 0.5871], ["O", 0.7417, 0.3661, 0.8127], ["O", 0.3796, 0.8736, 0.9849], ["O", 0.7238, 0.2229, 0.4692], ["O", 0.5407, 0.5217, 0.6906], ["O", 0.0513, 0.8498, 0.5385], ["O", 0.8728, 0.1576, 0.7795], ["O", 0.7319, 0.0927, 0.8567], ["O", 0.983, 0.6964, 0.7223], ["O", 0.4522, 0.0983, 0.8904], ["Ga", 0.2692, 0.4484, 0.9137], ["Ga", 0.5672, 0.9369, 0.678], ["Ga", 0.955, 0.0141, 0.7603], ["Ga", 0.4879, 0.0499, 0.8374], ["Ga", 0.2419, 0.5349, 0.6794], ["O", 0.5663, 0.9081, 0.8217], ["O", 0.6128, 0.9947, 0.731], ["O", 0.2047, 0.5135, 0.9603], ["O", 0.3565, 0.6796, 0.8367], ["Ga", 0.8219, 0.4972, 0.5759], ["O", 0.5222, 0.5243, 0.4773], ["Ga", 0.9381, 0.9832, 0.5264], ["O", 0.0825, 0.838, 0.6246], ["O", 0.0344, 0.7421, 0.9504], ["Ga", 0.3709, 0.4345, 0.764]]}, "structure_after_r2scan": {"lattice_angstrom": [[10.88, 0.0, 0.0], [0.0, 10.88, 0.0], [0.0, 0.0, 31.925]], "sites_fractional": [["Si", 0.9794, 0.9733, 0.4245], ["Si", 0.2686, 0.2711, 0.4276], ["Si", 0.978, 0.4839, 0.4289], ["Si", 0.2757, 0.7747, 0.4304], ["Si", 0.4925, 0.9753, 0.4247], ["Si", 0.7743, 0.2736, 0.4277], ["Si", 0.4771, 0.4772, 0.4324], ["Si", 0.7649, 0.7733, 0.4228], ["Si", 0.125, 0.3789, 0.3857], ["Si", 0.3797, 0.1269, 0.3864], ["Si", 0.1308, 0.8727, 0.3847], ["Si", 0.3754, 0.6234, 0.3879], ["Si", 0.6247, 0.3781, 0.387], ["Si", 0.8775, 0.1275, 0.3849], ["Si", 0.6278, 0.8766, 0.3789], ["Si", 0.8732, 0.6231, 0.3845], ["Si", 0.0032, 0.2515, 0.342], ["Si", 0.2526, 0.0024, 0.3424], ["Si", 0.0014, 0.7486, 0.3422], ["Si", 0.2505, 0.5026, 0.3426], ["Si", 0.503, 0.2515, 0.3427], ["Si", 0.7535, 0.0057, 0.3403], ["Si", 0.4976, 0.7457, 0.3416], ["Si", 0.7474, 0.5, 0.3419], ["Si", 0.125, 0.125, 0.2982], ["Si", 0.375, 0.375, 0.2982], ["Si", 0.125, 0.625, 0.2982], ["Si", 0.375, 0.875, 0.2982], ["Si", 0.625, 0.125, 0.2982], ["Si", 0.875, 0.375, 0.2982], ["Si", 0.625, 0.625, 0.2982], ["Si", 0.875, 0.875, 0.2982], ["Si", 0.0, 0.0, 0.2556], ["Si", 0.25, 0.25, 0.2556], ["Si", 0.0, 0.5, 0.2556], ["Si", 0.25, 0.75, 0.2556], ["Si", 0.5, 0.0, 0.2556], ["Si", 0.75, 0.25, 0.2556], ["Si", 0.5, 0.5, 0.2556], ["Si", 0.75, 0.75, 0.2556], ["Si", 0.125, 0.375, 0.213], ["Si", 0.375, 0.125, 0.213], ["Si", 0.125, 0.875, 0.213], ["Si", 0.375, 0.625, 0.213], ["Si", 0.625, 0.375, 0.213], ["Si", 0.875, 0.125, 0.213], ["Si", 0.625, 0.875, 0.213], ["Si", 0.875, 0.625, 0.213], ["Si", 0.0, 0.25, 0.1704], ["Si", 0.25, 0.0, 0.1704], ["Si", 0.0, 0.75, 0.1704], ["Si", 0.25, 0.5, 0.1704], ["Si", 0.5, 0.25, 0.1704], ["Si", 0.75, 0.0, 0.1704], ["Si", 0.5, 0.75, 0.1704], ["Si", 0.75, 0.5, 0.1704], ["Si", 0.125, 0.125, 0.1278], ["Si", 0.375, 0.375, 0.1278], ["Si", 0.125, 0.625, 0.1278], ["Si", 0.375, 0.875, 0.1278], ["Si", 0.625, 0.125, 0.1278], ["Si", 0.875, 0.375, 0.1278], ["Si", 0.625, 0.625, 0.1278], ["Si", 0.875, 0.875, 0.1278], ["Si", 0.9984, 0.0033, 0.0827], ["Si", 0.2483, 0.2462, 0.0857], ["Si", 0.998, 0.5012, 0.0845], ["Si", 0.2488, 0.7508, 0.0848], ["Si", 0.5026, 0.9993, 0.0852], ["Si", 0.7535, 0.2451, 0.0843], ["Si", 0.5004, 0.5038, 0.0857], ["Si", 0.7503, 0.7477, 0.0833], ["Si", 0.1197, 0.3688, 0.0439], ["Si", 0.3758, 0.123, 0.0433], ["Si", 0.1265, 0.8763, 0.0409], ["Si", 0.3757, 0.6282, 0.0421], ["Si", 0.6295, 0.3779, 0.0455], ["Si", 0.8717, 0.1237, 0.0358], ["Si", 0.6233, 0.8744, 0.0408], ["Si", 0.8737, 0.6207, 0.0385], ["Si", 0.9812, 0.2748, 0.9959], ["Si", 0.2769, 0.9781, 0.9997], ["Si", 0.9814, 0.7707, 0.9991], ["Si", 0.2664, 0.4761, 0.0061], ["Si", 0.4827, 0.2755, 0.0063], ["Si", 0.7618, 0.9715, 0.9942], ["Si", 0.4816, 0.7696, 0.9982], ["Si", 0.7639, 0.4724, 0.9972], ["Ga", 0.915, 0.7873, 0.8162], ["O", 0.0905, 0.143, 0.7537], ["O", 0.5777, 0.6446, 0.6215], ["Ga", 0.9773, 0.2719, 0.7601], ["Ga", 0.4085, 0.8109, 0.8056], ["O", 0.3721, 0.3724, 0.4404], ["Ga", 0.4857, 0.4854, 0.6325], ["Ga", 0.9225, 0.1315, 0.6678], ["O", 0.5426, 0.9437, 0.5514], ["Ga", 0.6212, 0.2081, 0.6591], ["O", 0.8932, 0.6424, 0.5598], ["Ga", 0.9482, 0.7902, 0.5886], ["O", 0.5213, 0.1703, 0.7996], ["O", 0.5435, 0.7392, 0.7711], ["Ga", 0.6396, 0.4177, 0.7248], ["Ga", 0.5152, 0.7965, 0.5864], ["O", 0.8771, 0.8685, 0.4336], ["O", 0.0303, 0.4005, 0.7895], ["Ga", 0.0279, 0.2734, 0.5705], ["O", 0.7112, 0.9896, 0.9464], ["O", 0.2075, 0.2218, 0.4706], ["O", 0.417, 0.5257, 0.9088], ["O", 0.9553, 0.9853, 0.7002], ["Ga", 0.0001, 0.8404, 0.9087], ["O", 0.0701, 0.682, 0.8054], ["Ga", 0.6514, 0.8813, 0.7754], ["O", 0.704, 0.7058, 0.7052], ["O", 0.9517, 0.265, 0.8638], ["Ga", 0.7301, 0.6609, 0.6485], ["Ga", 0.5567, 0.333, 0.8175], ["Ga", 0.723, 0.0145, 0.5982], ["O", 0.9511, 0.0075, 0.9123], ["O", 0.8788, 0.3757, 0.4397], ["O", 0.6943, 0.506, 0.954], ["Ga", 0.4967, 0.1396, 0.7419], ["Ga", 0.8086, 0.2173, 0.8341], ["O", 0.3505, 0.0374, 0.7336], ["O", 0.5809, 0.7179, 0.5394], ["Ga", 0.5432, 0.5538, 0.5324], ["O", 0.1711, 0.3672, 0.5863], ["O", 0.2732, 0.9851, 0.517], ["O", 0.1383, 0.8192, 0.8743], ["Ga", 0.1644, 0.9597, 0.839], ["Ga", 0.1685, 0.3168, 0.6423], ["Ga", 0.5373, 0.6741, 0.7179], ["Ga", 0.3374, 0.0874, 0.64], ["O", 0.802, 0.653, 0.7989], ["O", 0.0072, 0.2286, 0.627], ["O", 0.033, 0.1321, 0.5394], ["O", 0.497, 0.0908, 0.6639], ["O", 0.6938, 0.7413, 0.4657], ["O", 0.6223, 0.8931, 0.6261], ["O", 0.2249, 0.1809, 0.6706], ["Ga", 0.2556, 0.5219, 0.5839], ["O", 0.5108, 0.1925, 0.5252], ["O", 0.3341, 0.8036, 0.5765], ["O", 0.9011, 0.5299, 0.8669], ["O", 0.3835, 0.4194, 0.8224], ["Ga", 0.5751, 0.5835, 0.9261], ["Ga", 0.0137, 0.426, 0.8461], ["O", 0.3791, 0.3802, 0.9938], ["Ga", 0.0183, 0.5613, 0.5277], ["Ga", 0.9969, 0.8171, 0.6798], ["Ga", 0.4909, 0.2563, 0.9115], ["O", 0.6133, 0.2532, 0.7144], ["O", 0.0839, 0.4456, 0.6727], ["O", 0.5429, 0.4464, 0.7703], ["Ga", 0.0187, 0.1592, 0.9032], ["O", 0.0231, 0.5466, 0.472], ["Ga", 0.1537, 0.093, 0.4993], ["O", 0.9169, 0.2699, 0.7034], ["O", 0.8017, 0.4781, 0.7224], ["O", 0.3574, 0.2765, 0.7423], ["O", 0.5702, 0.3288, 0.6221], ["Ga", 0.66, 0.1095, 0.5052], ["Ga", 0.1453, 0.6962, 0.7525], ["Ga", 0.2369, 0.7999, 0.6254], ["O", 0.0477, 0.2389, 0.9516], ["O", 0.8203, 0.8857, 0.7761], ["O", 0.1573, 0.0999, 0.8731], ["O", 0.8728, 0.3746, 0.985], ["O", 0.1667, 0.7786, 0.6996], ["O", 0.7121, 0.1567, 0.5647], ["Ga", 0.9123, 0.4263, 0.6785], ["O", 0.8722, 0.8703, 0.9899], ["Ga", 0.448, 0.5487, 0.8527], ["Ga", 0.8247, 0.6402, 0.7424], ["O", 0.559, 0.9935, 0.4711], ["O", 0.7684, 0.9715, 0.508], ["Ga", 0.2133, 0.8095, 0.5291], ["O", 0.2595, 0.5503, 0.7377], ["Ga", 0.6359, 0.8528, 0.5039], ["O", 0.2331, 0.7421, 0.4773], ["O", 0.4245, 0.5036, 0.5738], ["O", 0.3287, 0.9597, 0.8268], ["Ga", 0.7863, 0.9808, 0.8955], ["Ga", 0.4118, 0.0566, 0.5437], ["Ga", 0.2368, 0.1642, 0.7291], ["O", 0.9437, 0.4102, 0.5512], ["O", 0.4571, 0.8015, 0.6914], ["O", 0.253, 0.6314, 0.6328], ["O", 0.1631, 0.62, 0.5494], ["O", 0.0335, 0.9293, 0.8035], ["O", 0.3152, 0.2873, 0.9126], ["O", 0.863, 0.8275, 0.8713], ["O", 0.2981, 0.9313, 0.6553], ["O", 0.1608, 0.5034, 0.8704], ["O", 0.867, 0.7549, 0.6417], ["Ga", 0.3087, 0.8768, 0.7131], ["Ga", 0.5967, 0.2856, 0.5654], ["O", 0.574, 0.3386, 0.8737], ["O", 0.8669, 0.9434, 0.5821], ["Ga", 0.7577, 0.5293, 0.8398], ["O", 0.5443, 0.2277, 0.9632], ["O", 0.8098, 0.4971, 0.6361], ["O", 0.3263, 0.4194, 0.6514], ["O", 0.2869, 0.7972, 0.7648], ["O", 0.6665, 0.443, 0.5524], ["O", 0.0239, 0.01, 0.4726], ["Ga", 0.2825, 0.1192, 0.9118], ["O", 0.7588, 0.111, 0.6481], ["O", 0.3864, 0.875, 0.435], ["O", 0.6127, 0.5906, 0.8655], ["O", 0.2264, 0.0357, 0.956], ["O", 0.5408, 0.7214, 0.9548], ["Ga", 0.1774, 0.6653, 0.8509], ["O", 0.3413, 0.1345, 0.5875], ["O", 0.7349, 0.3654, 0.8152], ["O", 0.3777, 0.8733, 0.9865], ["O", 0.7231, 0.2235, 0.4713], ["O", 0.5329, 0.5184, 0.6917], ["O", 0.045, 0.8475, 0.5397], ["O", 0.8669, 0.1568, 0.782], ["O", 0.7268, 0.0917, 0.8587], ["O", 0.973, 0.6989, 0.7249], ["O", 0.4428, 0.097, 0.8917], ["Ga", 0.2632, 0.4484, 0.9156], ["Ga", 0.5616, 0.9337, 0.6787], ["Ga", 0.9451, 0.0126, 0.7618], ["Ga", 0.4767, 0.0491, 0.8387], ["Ga", 0.2321, 0.5368, 0.6804], ["O", 0.5548, 0.9076, 0.8225], ["O", 0.6035, 0.9912, 0.7323], ["O", 0.2016, 0.5143, 0.9622], ["O", 0.3472, 0.6818, 0.8389], ["Ga", 0.815, 0.4946, 0.5769], ["O", 0.5189, 0.5245, 0.4778], ["Ga", 0.9333, 0.9814, 0.5275], ["O", 0.0734, 0.8344, 0.6258], ["O", 0.0306, 0.7409, 0.9519], ["Ga", 0.364, 0.4324, 0.7648]]}, "definitions": "The barrier for holes is the channel's valence edge less the insulator's, and that for electrons is the insulator's conduction edge less the channel's. By our own rule, the glass's valence edge passes over one filled level for every 20 anions, which in oxides usually puts it 0.2 to 0.7 eV under the highest, and with nitrogen can put it further. Its conduction edge passes over up to as many empty levels that are spread over fewer than ten atoms.", "notes_on_the_results": {"why_null": "Most of this design's stacks have no gap, so charge can cross their interfaces and pin the line-up. The mean barriers are left null, as are those of each stack with no gap."}, "run_times": ["r²SCAN and HSE06 on the channel's crystal in our DFT code (8 atoms): 26 s on 16 vCPUs (Intel Xeon).", "melt, quench and vibrations of the glass with PET-MAD, 6 runs (125 atoms): 2,142 to 2,286 s each on 4 vCPUs (AMD EPYC).", "r²SCAN relaxation of the glass in our DFT code, 6 runs (125 atoms): 135 to 645 s each on 16 vCPUs (AMD EPYC, Intel Xeon).", "levels of the glass in our DFT code, once with HSE06 and twice with dielectric-dependent PBE0, 6 runs (125 atoms): 434 to 827 s each on 16 vCPUs (AMD EPYC).", "melt and quench of the insulator on the channel with PET-MAD, 10 runs (239 atoms): 600 to 1,430 s each on 16 vCPUs (AMD EPYC, Intel Xeon).", "r²SCAN relaxation of the stack in our DFT code, 10 runs (239 atoms): 125 to 309 s each on 16 vCPUs (AMD EPYC, Intel Xeon)."]}